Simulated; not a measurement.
{"formula": "Ba2AuAl6Si4", "space_group": "R-3m", "property": "orbital make-up of the electronic states", "method": {"name": "r²SCAN, with Löwdin's projections of the states", "program": "our DFT code", "known_error": "In our tests on 61 crystals, our DFT code and VASP agreed within 0.05 eV on a centre and 1 point on a share nine times in ten, but another choice of orbitals often changes a share by 10 to 60% of itself, and typically moves a centre by 0.1 eV, or by 0.3 for an early metal's d and 0.7 for a metal's p."}, "notes": ["Our DFT code projects the states on free atoms' orbitals, made orthogonal by Löwdin's method, and our own script averages over energy, so counts and shares are approximate.", "A shell's centre is the mean energy of the middle 80% of its filled states, over all its element's atoms, and its marks are the means around their 10% and 90% points. Its count includes its share of the bonds, so a formally empty shell has one too.", "Energies are from the Fermi level, and states are counted down to −12 eV, or −17 for Ba 5p, Al 3p and Si 3p. A shell may have gaps between its marks, so its centre is a mean and needn't be a level. Weight in a distant band can pull a mark far out, and the centre too.", "Densities of states are of both spins, and are converged to about 5%, except beside narrow peaks and in dips. Those at the Fermi level are averaged over about 0.1 eV, so beside a steep edge they take in its tail.", "The rest of the states lies in shells that aren't named, such as most elements' outer s, or in no orbital, as between the atoms. Most metals' empty p shells aren't projected on, so their neighbours' counts and shares take in part of that weight.", "The empty d shell of Ba is projected on for the shares, and not for the counts.", "The d shell of Ba is wide enough to take in part of the neighbours' states, so its weight at the Fermi level can be too high.", "These states are calculated without spin–orbit coupling, which would split Au 5d and Ba 5p."], "values": {"filled_shells": {"Ba 5p": {"electrons_per_atom": 5.9, "centre_eV": -13.71, "lower_mark_eV": -14.0, "upper_mark_eV": -12.9}, "Au 5d": {"electrons_per_atom": 9.5, "centre_eV": -6.32, "lower_mark_eV": -7.1, "upper_mark_eV": -5.0}, "Al 3p": {"electrons_per_atom": 2.1, "centre_eV": -4.05, "lower_mark_eV": -8.8, "upper_mark_eV": -1.0}, "Si 3p": {"electrons_per_atom": 3.5, "centre_eV": -2.51, "lower_mark_eV": -5.8, "upper_mark_eV": -0.7}}, "states_at_the_fermi_level_per_eV_per_atom": 0.17, "mean_states_per_eV_per_atom_in_ranges_from_the_fermi_level": {"−1.5 to 0 eV": 0.38, "−0.3 to 0 eV": 0.22, "0 to 0.3 eV": 0.15, "0 to 1.5 eV": 0.25}, "shares_at_the_fermi_level_percent": {"Si 3p": 37, "Al 3p": 29, "Ba 5d": 15, "Au 5d": 1, "the rest": 17}, "states_at_the_fermi_level_per_eV_per_atom_of_its_element": {"Ba 5d": 0.16, "Au 5d": 0.031, "Al 3p": 0.11, "Si 3p": 0.2}}, "structure": {"cell": {"a": 4.226, "c": 57.499}, "sites": [["Ba", "6c", 0, 0, 0.4321], ["Au", "3a", 0, 0, 0], ["Al", "6c", 0, 0, 0.0458], ["Al", "6c", 0, 0, 0.183], ["Al", "6c", 0, 0, 0.318], ["Si", "6c", 0, 0, 0.1379], ["Si", "6c", 0, 0, 0.2739]], "relaxed_in": "r²SCAN", "starting_structure": "a calculated one, made by putting other elements into a structure from the Materials Project or the Crystallography Open Database and relaxing it with the learned potential PET-OMat"}, "ground_state": {"method": "r²SCAN", "program": "our DFT code", "energy_above_hull_meV_per_atom": 17, "magnetic_order": "none"}, "notes_on_the_results": {"notes": ["Within 1.5 eV of the Fermi level the density of states, per eV and atom and averaged over about 0.1 eV, is highest (0.55) at −1.05 eV. Within 1.5 eV of the Fermi level it is lowest (0.15) at +0.05 eV."]}, "run_times": {"this_property": ["Our DFT code, r²SCAN single point with density of states, 2 runs (13 atoms, 10×10×10 k-mesh, 18×18×18 k-mesh for the density of states): 61 to 65 s each on 16 vCPUs (AMD EPYC).", "Of these, the runs added for the analysis of the shells (methods run: r²SCAN) used 16 vCPU-minutes.", "Of these, the runs added for the analysis of the Fermi level (methods run: r²SCAN) used 17 vCPU-minutes.", "A calculation may also rest on runs that weren't added for it."]}}